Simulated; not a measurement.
{"formula": "CsYHgSe3", "space_group": "Cmcm", "property": "relaxed structure and ground state", "method": {"name": "rev-vdW-DF2", "program": "VASP 6.6.1", "in_general": "The crystal is relaxed with density functional theory in VASP, a plane-wave PAW code, using rev-vdW-DF2, a nonlocal van der Waals functional, with spin. DFT starts from a learned potential's guess (PET-MAD or PET-OMat) where that lies near the starting structure, and from the starting structure too where the guess goes far. A few collinear magnetic orders are tried wherever a moment survives, and the relaxation keeps the starting symmetry unless such an order lowers it. All this is at 0 K, for perfectly ordered crystals, without zero-point energy, spin–orbit coupling or a Hubbard U. VASP gives the energies, forces and stresses, and our own optimiser moves the atoms and the cell, with the stress corrected for the finite cutoff."}, "values": {"volume_Å3_per_atom": 30.87, "density_g_per_cm3": 5.91, "formation_energy_eV_per_atom": -1.274, "band_gap_eV": 1.31, "least_direct_gap_eV": 1.31, "magnetic_order": "none"}, "structure": {"cell": {"a": 4.244, "b": 15.829, "c": 11.028}, "sites": [["Cs", "4c", 0, 0.2549, 0.25], ["Y", "4a", 0, 0, 0], ["Hg", "4c", 0, 0.5476, 0.25], ["Se", "4c", 0, 0.9376, 0.25], ["Se", "8f", 0, 0.3771, 0.5387]], "relaxed_in": "rev-vdW-DF2", "starting_structure": "a measured one from the Crystallography Open Database", "before_relaxation": {"space_group": "Cmcm", "cell": {"a": 4.223, "b": 15.839, "c": 10.997}, "sites": [["Cs", "4c", 0, 0.2563, 0.25], ["Y", "4a", 0, 0, 0], ["Hg", "4c", 0, 0.5472, 0.25], ["Se", "4c", 0, 0.9399, 0.25], ["Se", "8f", 0, 0.3784, 0.5416]]}}, "measured": ["Measured at 153 K: a = 4.223 Å, b = 15.839 Å and c = 10.997 Å (Mitchell et al., Inorganic Chemistry, 2003; COD 4313795). The relaxed volume is 0.7% larger. In the measured cell, the relaxed fractional coordinates put every atom within 0.04 Å of its measured place."], "notes_on_the_results": {"notes": ["Relaxed CsYHgSe₃: space group Cmcm, 12 atoms in the primitive cell, 30.87 Å³ per atom, 5.91 g/cm³", "Neighbours: Cs has 8 Se (2 at 3.59, 2 at 3.73 and 4 at 3.78 Å). Y has 6 Se (4 at 2.91 and 2 at 2.93 Å) [YSe₆ octahedron, angles 85 to 95°]. Hg has 4 Se (2 at 2.62 and 2 at 2.75 Å) [HgSe₄ tetrahedron, angles 101 to 126°]. Se1 has 2 Hg at 2.75 Å, 2 Y at 2.93 Å and 2 Cs at 3.59 Å. Se2 has 1 Hg at 2.62 Å, 2 Y at 2.91 Å and 3 Cs (1 at 3.73 and 2 at 3.78 Å). The shortest Y–Hg distance is 3.56 Å and Cs–Hg 3.91 Å.", "Formation energy: −1.274 eV per atom, from bcc Cs (space group Im-3m), hcp Y (space group P6_3/mmc), β-Hg (space group I4/mmm; rev-vdW-DF2 puts this form 18 meV per atom lower than α-Hg) and trigonal Se (space group P3_121).", "Magnetism: no moments survive from a start with parallel spins.", "Band gap (rev-vdW-DF2): 1.31 eV, direct, at Γ."]}, "run_times": {"this_calculation": ["VASP, rev-vdW-DF2 single point, 2 runs (12 atoms): 1.9 min (81 k-points) and 2.4 min (20 k-points, spin-polarised, light settings) on 16 vCPUs.", "The learned potential PET-OMat, finite-difference Hessian to precondition DFT's relaxation (12 atoms): 9 s on 4 vCPUs (Intel Xeon).", "VASP, rev-vdW-DF2 relaxation (12 atoms, 20 k-points, 4 steps): 12 min on 16 vCPUs (AMD EPYC).", "VASP, rev-vdW-DF2 single point with band energies (12 atoms, 24 k-points, bands at 53 k-points): 4.1 min on 16 vCPUs (AMD EPYC).", "Together these used 5.4 vCPU-hours."]}}